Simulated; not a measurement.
{"formula": "BaCaMgCl6", "space_group": "P-31c", "property": "relaxed structure and formation energy", "method": {"name": "r²SCAN+rVV10", "program": "dft"}, "notes": ["A learned potential took the relaxation's first steps, and DFT finished it. No distortion of lower symmetry was looked for, except any that an order of spins or orbitals brings, so the crystal may be unstable against one.", "The hull is built from a list of measured and predicted phases of these elements, in the same method. Most of those were relaxed by a learned potential and then loosely by DFT, which in a few left the potential's cell as it was.", "The formation energy is relative to bcc Ba, fcc Ca, hcp Mg and Cl₂ molecules.", "Our list of phases has no other structure of this formula, so none was compared.", "The gap of a halide in r²SCAN+rVV10 is typically 25 to 35% too narrow, by our tests."], "values": {"formation_energy_eV_per_atom": -2.643, "energy_above_hull_meV_per_atom": 46, "cohesive_energy_eV_per_atom": 4.21, "band_gap_eV": 6.19, "gap_is_direct": false, "least_direct_gap_eV": 6.24, "density_g_per_cm3": 2.65, "volume_Å3_per_atom": 28.87, "magnetic_order": "none", "dimensions_of_bonding": 3, "is_polar": false, "nearest_neighbours_Å": {"Mg–Cl": 2.51, "Ca–Cl": 2.71, "Ba–Cl": 3.07}, "neighbours": {"Ba": "6 Cl at 3.07 Å [BaCl₆ octahedron]", "Ca": "6 Cl at 2.71 Å [CaCl₆ octahedron, angles 79 to 95°]", "Mg": "6 Cl at 2.51 Å [MgCl₆ octahedron, angles 86 to 95°]", "Cl": "1 Mg at 2.51 Å, 1 Ca at 2.71 Å and 1 Ba at 3.07 Å"}, "shortest_distances_of_other_pairs_Å": {"Ca–Mg": 3.93}, "lowest_mixture_of_other_formulas": [{"formula": "BaCl2", "space_group": "Pnma", "share_of_atoms": 0.333, "formation_energy_eV_per_atom": -3.03, "structure_is_from": "the Materials Project"}, {"formula": "MgCl2", "space_group": "R-3m", "share_of_atoms": 0.333, "formation_energy_eV_per_atom": -2.229, "structure_is_from": "the Materials Project"}, {"formula": "CaCl2", "space_group": "Pbca", "share_of_atoms": 0.333, "formation_energy_eV_per_atom": -2.808, "structure_is_by_analogy": true}], "energy_above_that_mixture_meV_per_atom": 46}, "structure": {"cell": {"a": 6.804, "c": 12.964}, "sites": [["Ba", "2b", 0, 0, 0], ["Ca", "2c", "1/3", "2/3", 0.25], ["Mg", "2d", "2/3", "1/3", 0.25], ["Cl", "12i", 0.0229, 0.3783, 0.6372]], "relaxed_in": "r²SCAN+rVV10", "before_relaxation": {"source": "a calculated one from the Alexandria database", "space_group": "P-31c", "cell": {"a": 6.895, "c": 13.232}, "sites": [["Ba", "2b", 0, 0, 0], ["Ca", "2c", "1/3", "2/3", 0.25], ["Mg", "2d", "2/3", "1/3", 0.25], ["Cl", "12i", 0.0228, 0.3767, 0.6391]]}}, "notes_on_the_results": {"notes": ["Through its 6 Cl, Ba shares corners with 6 Ca and 6 Mg. Through its 6 Cl, Ca shares edges with 3 Mg, and corners with 6 Ba. Through its 6 Cl, Mg shares edges with 3 Ca, and corners with 6 Ba.", "The CaCl₂ in the mixture lies 10 meV per atom below a measured form, which is in space group Pnnm (COD 1011280).", "No moments survive from a start with parallel spins.", "The band gap is indirect, from a point near k = (0.33, 0, 0) to Γ. The least direct gap lies at Γ. Here k is in the reciprocal axes of the conventional cell."], "on_the_method": {"known_error": "On compounds with a large volume per atom in our tests, it missed measured formation enthalpies by 0.06 eV per atom and volumes by 1.7% on average. Its competing phases and elements may have used any of our builds. Put on one zero, their energies agreed within 0.13 meV per atom in nine of ten, but about one magnetic run in fifty ended in another state."}}, "run_times": {"relaxation_and_ground_state": ["The learned potential PET-MAD, first guess at the structure, which DFT may not use (18 atoms): 9 s on 4 vCPUs (AMD EPYC).", "r²SCAN+rVV10 single point, 2 runs (18 atoms): 26 s (75 k-points) and 31 s (32 k-points, spin-polarised) on 4 vCPUs (Intel Xeon).", "r²SCAN+rVV10 relaxation (18 atoms, 32 k-points, 5 steps): 13 s on 16 vCPUs (Intel Xeon).", "r²SCAN+rVV10 single point with band energies, 2 runs (18 atoms, 32 k-points): 9 s (bands at 15 k-points) and 12 s (bands at 25 k-points) on 16 vCPUs (Intel Xeon).", "Together these used 13 vCPU-minutes."]}}